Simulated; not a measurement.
{"formula": "Rh3Zn5", "space_group": "I4/mmm", "property": "plasma frequency and Fermi velocity", "method": {"name": "r²SCAN", "program": "The DFT code and BoltzTraP2 26.3.1", "known_error": "In our tests on 28 metals, its plasma frequencies missed the measured ones by 13% in the median and were mostly too high, most of all in the magnets Fe and FeSn, at 1.7 and 2.6 times the measured."}, "notes": ["BoltzTraP2 interpolated the bands from 180 irreducible k-points. The sums over the Fermi surface are at 300 K, without spin–orbit coupling. The plasma frequency is Drude's, unscreened. All electrons are taken to have one mean free path λ, which isn't calculated. Correlations that make electrons heavier are left out."], "caution": "The crystal's structure or ground state is in some doubt; see the notes after the results.", "structure": {"cell": {"a": 4.259, "c": 11.795}, "sites": [["Rh", "2a", 0, 0, 0], ["Rh", "4e", 0, 0, 0.2529], ["Zn", "2b", 0, 0, 0.5], ["Zn", "8g", 0, 0.5, 0.1283]], "relaxed_in": "r²SCAN", "starting_structure": "a calculated one from the Alexandria database"}, "values": {"plasma_frequency_eV": 5.47, "rms_fermi_velocity_1e5_m_per_s": 7.99, "resistivity_times_mean_free_path_1e-16_ohm_m2": 13.6, "lowest_plasma_frequency_eV": 4.67, "highest_plasma_frequency_eV": 5.82, "resistivity_times_mean_free_path_along_best_axis_1e-16_ohm_m2": 11.7, "resistivity_times_mean_free_path_along_worst_axis_1e-16_ohm_m2": 20.3}, "ground_state": {"method": "r²SCAN", "program": "dft", "energy_above_hull_meV_per_atom": 25, "magnetic_order": "none"}, "notes_on_the_results": {"notes": ["The plasma frequency is 5.82 eV in the ab plane and 4.67 along c, with a root mean square of 5.47. On their own k-mesh, these sums have 0.24 states per eV and atom at the Fermi level.", "The resistivity times λ is 11.7 × 10⁻¹⁶ Ω m² in the ab plane and 20.3 along c, with a harmonic mean of 13.6.", "The remaining notes are on the crystal's structure and ground state.", "The crystal's relaxation began in space group Fmmm with 8 atoms in the primitive cell, and ended within 0.03 Å of the higher symmetry of space group I4/mmm.", "Another structure of this formula, one from Alexandria in space group Cmmm, lies 22 meV per atom below the crystal."]}, "run_times": {"this_property": ["r²SCAN single point with band energies, 2 runs (8 atoms, 400 k-points): 13 s (bands at 87 k-points) and 18 s (bands at 180 k-points) on 4 vCPUs.", "r²SCAN single point with band energies (8 atoms, 400 k-points, bands at 320 k-points): 9 s on 16 vCPUs (AMD EPYC).", "BoltzTraP2, band interpolation and Boltzmann transport, 2 runs (8 atoms, 5 bands): 10 s (87 irreducible k-points) and 10 s (180 irreducible k-points) on 4 vCPUs (Intel Xeon).", "Together these used 5.8 vCPU-minutes."]}}